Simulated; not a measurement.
{"formula": "Er4OsBr4", "space_group": "C2/c", "property": "band gap", "method": {"name": "HSE06, without phonons or spin–orbit coupling, but for the values that name the coupling", "program": "our DFT code", "known_error": "In our tests on 13 compounds of Ru, Rh or Os without moments, to which it gave under 2.3 eV, HSE06's gap was always wider than the measured one, by 0.35 eV on average."}, "notes": ["HSE06's band edges were sought on its k-mesh, at points where the ground state's bands lie at or near their edges, and where its own levels pointed to a narrower gap. So a place that symmetry doesn't fix is usually taken from those bands, and is only rough.", "Real 4f levels can lie within the gap, and absorb light below it.", "Coordinates of k are in the reciprocal axes of the conventional cell.", "The remaining notes are on the crystal's structure and ground state.", "Er is calculated as trivalent, with its 4f electrons held in the core, so their moment and levels are left out. Its PAW file is pslibrary's, regenerated with an added f projector that was set by agreement with VASP.", "The ground state's values with spin–orbit coupling are our DFT code's without it, plus the changes that VASP finds in r²SCAN, since our DFT code can't add it with our PAW files that hold 4f electrons in the core."], "caution": "The crystal's structure or ground state is in some doubt; see the notes after the results.", "structure": {"cell": {"a": 12.355, "b": 12.25, "c": 6.475, "beta": 90.95}, "sites": [["Er", "8f", 0.0762, 0.1753, 0.49], ["Er", "8f", 0.1743, 0.0761, 0.0102], ["Os", "4e", 0, 0.9942, 0.25], ["Br", "8f", 0.1184, 0.3045, 0.0938], ["Br", "8f", 0.1926, 0.3884, 0.5956]], "relaxed_in": "r²SCAN+rVV10", "starting_structure": "a calculated one from the Materials Project"}, "values": {"band_gap_eV": 1.33, "gap_type": "indirect, but nearly direct", "valence_top_at": "zone-boundary point k = (1, 0, 0)", "conduction_bottom_at": "near k = (0.09, 0.58, 0.42)", "least_direct_gap_eV": 1.35, "least_direct_gap_at": "near k = (0.55, 0, 0)", "band_gap_with_spin_orbit_eV": 1.17, "least_direct_gap_with_spin_orbit_eV": 1.21}, "ground_state": {"method": "r²SCAN+rVV10", "program": "our DFT code", "energy_above_hull_meV_per_atom": 0, "band_gap_eV": 0.93, "band_gap_with_spin_orbit_eV": 0.77, "magnetic_order_without_4f_moments": "none"}, "notes_on_the_results": {"notes": ["The gap with spin–orbit coupling is HSE06's, less the 0.16 eV that the coupling takes from the gap in VASP's r²SCAN on this structure. That is only an estimate, and may be too wide, since VASP's band edges weren't searched for. The least direct gap with it is estimated in the same way. The coupling can't be added in our DFT code, since our PAW files with 4f electrons in the core are only scalar-relativistic.", "The remaining notes are on the crystal's structure and ground state.", "The ground state's band edges weren't searched for again with spin–orbit coupling, so its gap with that may be too wide."]}, "run_times": {"this_property": ["Our DFT code, HSE06 single point with band energies (18 atoms, 36 k-points, bands at 8 k-points): 7.7 min on 32 vCPUs (Intel Xeon).", "Our DFT code, HSE06 single point (18 atoms, 36 k-points): 4.5 min on 32 vCPUs (Intel Xeon).", "Together these used 6.5 vCPU-hours."]}}